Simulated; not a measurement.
{"formula": "SrSiO3", "space_group": "P-1", "property": "spin–orbit splittings at the band edges", "method": {"name": "r²SCAN with spin–orbit coupling", "program": "dft", "known_error": "In our tests on 11 semiconductors with no atom heavier than tellurium, r²SCAN's split-off energies were typically 5% under the measured ones (in Carrier and Wei, arXiv:cond-mat/0403409), while its gaps are usually too narrow, and its spin splittings have had only one test against measurement (Sakano et al., arXiv:1205.3005)."}, "notes": ["The bands, and so the gap, were made self-consistent with spin–orbit coupling, with no atom moved.", "The crystal has an inversion, which with time reversal keeps every level twofold, so no band's spins are split.", "Coordinates of k are in the reciprocal axes of the conventional cell.", "The remaining notes are on the crystal's structure and ground state.", "A real form can lie above another if it is made at high pressure or temperature. DFT can also misrank two forms, as r²SCAN puts rutile above anatase, and hcp Co above bcc.", "The gap in r²SCAN is typically 20 to 30% too narrow, by our tests."], "caution": "The crystal's structure or ground state is in some doubt; see the notes after the results.", "structure": {"cell": {"a": 6.944, "b": 6.957, "c": 9.706, "alpha": 69.55, "beta": 83.26, "gamma": 75.48}, "sites": [["Sr", "2i", 0.0788, 0.4124, 0.3374], ["Sr", "2i", 0.2401, 0.2511, 0.9976], ["Sr", "2i", 0.4129, 0.7704, 0.3489], ["Si", "2i", 0.0444, 0.018, 0.7045], ["Si", "2i", 0.2692, 0.7698, 0.9787], ["Si", "2i", 0.3849, 0.6636, 0.7071], ["O", "2i", 0.032, 0.7413, 0.3943], ["O", "2i", 0.1336, 0.6035, 0.0555], ["O", "2i", 0.1364, 0.1009, 0.2611], ["O", "2i", 0.1372, 0.9938, 0.8621], ["O", "2i", 0.2342, 0.894, 0.6222], ["O", "2i", 0.2732, 0.4757, 0.7377], ["O", "2i", 0.3823, 0.8372, 0.0824], ["O", "2i", 0.4254, 0.3718, 0.4003], ["O", "2i", 0.4403, 0.6866, 0.8613]], "relaxed_in": "r²SCAN", "starting_structure": "a calculated one from the Materials Project"}, "values": {"r²SCAN_gap_without_the_coupling_eV": 5.15, "r²SCAN_gap_with_the_coupling_eV": 5.15, "valence_top_at": "near k = (−0.07, 0.07, 0.23)", "conduction_bottom_at": "Γ", "valence_spin_splitting_meV": 0, "valence_spin_splitting_coefficient_α_eV_Å": 0, "conduction_spin_splitting_meV": 0, "conduction_spin_splitting_coefficient_α_eV_Å": 0}, "ground_state": {"method": "r²SCAN", "program": "dft", "energy_above_hull_meV_per_atom": 16, "magnetic_order": "none"}, "notes_on_the_results": {"notes": ["Without the coupling, neither edge is a threefold level that lies clear of the other bands, so no split-off energy is given.", "The remaining notes are on the crystal's structure and ground state.", "The crystal lies 16 meV per atom above another structure of this formula, a measured one (COD 2006166) in space group C2/c."]}, "run_times": {"this_property": ["r²SCAN+SOC single point with band energies (30 atoms, 24 k-points, with a search for the band edges): 28 min on 16 vCPUs (AMD EPYC)."]}}